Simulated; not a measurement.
{"formula": "KBrF6", "space_group": "R-3m", "property": "dielectric response", "method": {"name": "r²SCAN perturbation theory, at 0 K", "program": "dft", "known_error": "In our tests against measurements, in r²SCAN, electronic permittivities of main-group and closed-shell compounds were typically 4% too high (65 crystals)."}, "notes": ["The indices and the reflectance, at normal incidence, hold well below the gap and above the vibrations, and the polarisability is by Clausius and Mossotti's relation. A single permittivity is a mean over directions, and the single index and the reflectance follow from the mean electronic permittivity. The principal indices are listed lowest first, and the birefringence is their spread.", "Tensors have x along a and y in the plane of a and b, and a Born tensor is that of the atom at its site's listed position, with a row for each direction of the field.", "The listed frequencies are harmonic, at Γ and transverse, with each degenerate set given once, and a negative one is imaginary. Stability away from Γ wasn't calculated.", "The remaining notes are on the crystal's structure and ground state.", "The gap of a halide in r²SCAN is typically 25 to 35% too narrow, by our tests."], "caution": "Some of these results are doubtful; see the notes after them.", "values": {"static_permittivity": null, "electronic_permittivity": 2.39, "ionic_permittivity": null, "refractive_index": 1.55, "principal_refractive_indices": [1.532, 1.532, 1.573], "birefringence": 0.04, "reflectance_below_the_gap": 0.046, "electronic_polarisability_Å3_per_formula_unit": 9.13, "static_permittivity_tensor": null, "electronic_permittivity_tensor": [[2.35, 0, 0], [0, 2.35, 0], [0, 0, 2.47]], "born_charges_e": [{"site": "K", "mean": 1.33, "tensor": [[1.3, 0, 0], [0, 1.3, 0], [0, 0, 1.38]]}, {"site": "Br", "mean": 4.5, "tensor": [[4.32, 0, 0], [0, 4.32, 0], [0, 0, 4.87]]}, {"site": "F", "mean": -0.97, "tensor": [[-1.24, 0.52, -0.76], [0.52, -0.63, 0.44], [-0.77, 0.45, -1.04]]}], "infrared_active_frequencies_cm-1": [84, 112, 137, 199, 203, 470, 488], "permittivity_that_each_adds": null, "other_optical_frequencies_cm-1": [-42, 84, 189, 243, 246, 432, 566], "highest_polar_longitudinal_frequency_cm-1": 605}, "measured": ["Measured on KBrF6 (R-3): highest zone-centre phonon 566 cm⁻¹ (powder, Raman spectroscopy at room temperature)."], "structure": {"cell": {"a": 7.581, "c": 7.284}, "sites": [["K", "3a", 0, 0, 0], ["Br", "3b", 0, 0, 0.5], ["F", "18h", 0.1149, 0.8851, 0.6538]], "relaxed_in": "r²SCAN", "starting_structure": "a calculated one from the Materials Cloud three-dimensional crystals database, as copied in the data set Massive Atomic Diversity"}, "ground_state": {"method": "r²SCAN", "program": "dft", "energy_above_hull_meV_per_atom": 0, "magnetic_order": "none"}, "notes_on_the_results": {"notes": ["The static permittivity is too unsure to count as a result. A vibration at Γ is imaginary, at 42i cm⁻¹, so in r²SCAN the crystal would distort, unless zero-point motion or heat holds it. The ions' response holds only at a minimum. Moving the atoms along the vibration at 42i cm⁻¹ would lower the space group to R-3. As calculated, the static permittivity would be 7.95 in the plane of a and b and 8.01 along c, with a mean of 7.97.", "The lowest optical vibration's kinetic energy is 100% F, and the highest one's 100% F.", "The structure's symmetry forbids piezoelectricity."]}, "run_times": {"this_property": ["r²SCAN DFPT Γ-point phonons, permittivity and Born charges with their ground state (8 atoms, 100 k-points, further k-points of its own for the field's response): 12 s on 16 vCPUs (AMD EPYC)."]}}